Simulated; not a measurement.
{"case": "As in place of Si at the interface of SiO₂ on Si(111), graded model", "method": "The results below are calculated by density functional theory, and not measured. Each follows the name of its functional. The learned potential PET-MAD relaxed 268 starting structures. From its lowest and displacements of the best, r²SCAN in our DFT code (PAW, 500 eV, Gaussian smearing of 0.1 eV) relaxed 26 to 0.02 eV/Å on a shifted 3×3 k-mesh, and gave the listed sites' values on 6×6. The slab has a dipole correction. Its two ends are held, at the distance that PET-MAD's relaxation or else the clean cell gave, unless r²SCAN's stress across it was over 0.3 GPa and so reset that. HSE06, also in our DFT code, ran on the whole cell at r²SCAN's structures. Its value is its difference from r²SCAN on 3×3, added to r²SCAN's. Taking that on 2×2 instead moves the energies and shifts that are given by up to 0.07 eV. For the lower density, only each region's lowest site, and any undistorted rival of a distorted one, were relaxed again by r²SCAN in a wider cell, with spin where they had it and values on 3×3. The meshes leave a change of under about 0.03 eV between the densities unresolved. A site has spin only where a moment is given, but HSE06 also allows it on the others that have no wide gap. Nothing has spin–orbit coupling.", "check_against_measurements": "This method failed its check against measurements: at Si/SiO₂, r²SCAN missed six segregation energies from silicon's interior by 0.46 eV (root mean square), binding all five donors and acceptors 0.4 to 0.5 eV too weakly, and HSE06 did no better. Four energies that involve the oxide's interior put the dopant 2.5 to 4.6 eV too high there, and five potential steps missed measured changes in the band offset, mostly at unknown densities of dopant, by 1.06 eV, against 0.64 eV for guessing no change. No measurement tested the offsets themselves, which site is lowest, or any interface but SiO₂ on Si and on SiC.", "numerical_checks": "In 13 cases at insulators, r²SCAN single points in VASP came within 0.06 eV of our DFT code's for one segregation energy each and any shift, and a finer k-mesh moved those by up to 0.03 eV. A longer search found one lower site for that energy, of N by 0.18 eV, and a form of Se in Si that only a dense sheet can take.", "limits": "This is one ordered interface at 0 K, with one dopant atom in each cell. It has no steps, dislocations, vacancies, clusters or second phases, which can dominate a real sample, and nothing tests whether so much of the dopant would dissolve.", "interface": "Calculated figures here are r²SCAN's, unless another method is named. The slab has 31 Å of Si(111), at r²SCAN's lattice constant (a = 5.444 Å), under 14 Å of SiO₂. The oxide is one small network of SiO₄ tetrahedra, of about 2.1 g/cm³ on average, which stands in for the glass but repeats with the cell. The middle of its widest cage is about 3.1 Å from the nearest atom. No bond dangles, and hydrogen closes both outer faces. The cell has four Si atoms that bond both to O and to the semiconductor, with which they are counted. They lie over 2.3 Å of height, and of them two have one O neighbour and two have three O neighbours. One O atom bridges two of them. It is from 256 networks that were annealed by switching bonds under a model of springs. Of the denser ones with this bonding, the learned potential PET-MAD picked and annealed four of low energy, and r²SCAN's energies chose among those. A real interface has many local structures, and this is only one. It was relaxed in r²SCAN with its top free, and its outer atoms at both ends are held from then on. Two dozen coolings of 3 ps with PET-MAD, which began at 700 to 1900 K, all returned to it.", "definitions": "The segregation energy is that of the cell with As on the lowest site found at the interface, less that with it on the lowest found in one side's interior, both in place of Si. It is negative where the dopant prefers the interface, which reaches from about 3.8 Å under the boundary to 3.1 Å over it. The boundary is the height at which Si, below, meets SiO₂. The energies in sites count from that lowest site at the interface. Every cell is neutral and has one dopant, so in an interior too the dopants form a sheet. Its carriers can pass to the other side, 1 to 2 nm away, so that reference isn't a bulk crystal's at a set Fermi level. The shift, or potential step, is the rise that the dopant gives to the bands of SiO₂ against those of Si, from the electrostatic potential at each side's deep atoms. As was also tried in place of O or as an interstitial, with DFT only where the potential put that near the lowest. Sites that replace different atoms are compared at the chemical potentials that the crystals Si and SiO₂ set, which is the oxygen-poor limit, with silica or germania in the quartz form.", "warnings": ["Some of these results are doubtful; see the notes after them."], "dopant_density_in_1e14_per_cm2": 1.95, "segregation_energy_eV": {"from the interior of Si": {"r2SCAN": -0.01, "HSE06": -0.01}, "from the interior of SiO₂": {"r2SCAN": null, "HSE06": null}}, "potential_step_eV": {"r2SCAN": -0.78, "HSE06": -0.76}, "lowest_site_at_the_interface": {"relaxed_in": "r2SCAN", "place": "the second atomic layer of Si", "sort": "in place of Si", "height_over_the_boundary_A": -1.9, "neighbours": "4 Si at 2.38 to 2.47 Å", "replaces_atom": 1}, "partition_energy_eV": {"inside SiO₂ less inside Si": {"r2SCAN": null, "HSE06": null}}, "at_a_lower_density_in_r2SCAN": {"dopant_density_in_1e14_per_cm2": 0.65, "segregation_energy_eV": {"from the interior of Si": -0.02, "from the interior of SiO₂": null}, "potential_step_eV": -0.48, "neighbours_at_the_interface": "4 Si at 2.39 to 2.45 Å"}, "sites": [{"relaxed_in": "r2SCAN", "place": "the interior of Si", "sort": "in place of Si", "height_over_the_boundary_A": -14.4, "neighbours": "4 Si at 2.43 to 2.45 Å", "replaces_atom": 33, "counts_as_the_interface": false, "energy_eV": {"r2SCAN": 0.01, "HSE06": 0.01}}, {"relaxed_in": "r2SCAN", "place": "the sixth atomic layer of Si", "sort": "in place of Si", "height_over_the_boundary_A": -8.1, "neighbours": "4 Si at 2.42 to 2.44 Å", "replaces_atom": 17, "counts_as_the_interface": false, "energy_eV": {"r2SCAN": 0.05}, "raises_the_upper_ends_levels_against_the_lowers_by_eV": {"r2SCAN": -0.28}}, {"relaxed_in": "r2SCAN", "place": "the third atomic layer of Si", "sort": "in place of Si", "height_over_the_boundary_A": -2.6, "neighbours": "4 Si at 2.41 to 2.46 Å", "replaces_atom": 8, "counts_as_the_interface": true, "energy_eV": {"r2SCAN": 0.09}, "potential_step_eV": {"r2SCAN": -0.63}}, {"relaxed_in": "r2SCAN", "place": "the third atomic layer of Si", "sort": "in place of Si", "height_over_the_boundary_A": -2.6, "neighbours": "4 Si at 2.42 to 2.44 Å", "replaces_atom": 6, "counts_as_the_interface": true, "energy_eV": {"r2SCAN": 0.01, "HSE06": 0.02}, "potential_step_eV": {"r2SCAN": -0.66, "HSE06": -0.65}}, {"relaxed_in": "r2SCAN", "place": "the third atomic layer of Si", "sort": "in place of Si", "height_over_the_boundary_A": -2.6, "neighbours": "4 Si at 2.41 to 2.48 Å", "replaces_atom": 7, "counts_as_the_interface": true, "energy_eV": {"r2SCAN": 0.05}, "potential_step_eV": {"r2SCAN": -0.57}}, {"relaxed_in": "r2SCAN", "place": "the first atomic layer of Si", "sort": "in place of Si", "height_over_the_boundary_A": -2.0, "neighbours": "1 O at 1.80 Å and 3 Si at 2.43 to 2.45 Å", "replaces_atom": 87, "counts_as_the_interface": true, "energy_eV": {"r2SCAN": 1.48}, "potential_step_eV": {"r2SCAN": -0.47}}, {"relaxed_in": "r2SCAN", "place": "the second atomic layer of Si", "sort": "in place of Si", "height_over_the_boundary_A": -1.9, "neighbours": "4 Si at 2.38 to 2.47 Å", "replaces_atom": 1, "counts_as_the_interface": true, "energy_eV": {"r2SCAN": 0.0, "HSE06": 0.0}, "potential_step_eV": {"r2SCAN": -0.78, "HSE06": -0.76}}, {"relaxed_in": "r2SCAN", "place": "the interior of SiO₂", "sort": "in place of Si", "height_over_the_boundary_A": 5.8, "neighbours": "4 O at 1.73 to 1.90 Å", "replaces_atom": 4, "moment_muB": {"r2SCAN": 1.0}, "counts_as_the_interface": false, "energy_eV": {"r2SCAN": 6.26}}, {"relaxed_in": "r2SCAN", "place": "the interior of SiO₂", "sort": "in place of Si", "height_over_the_boundary_A": 6.4, "neighbours": "4 O at 1.73 to 1.88 Å", "replaces_atom": 89, "moment_muB": {"r2SCAN": 1.0}, "counts_as_the_interface": false, "energy_eV": {"r2SCAN": 6.21, "HSE06": 6.08}, "raises_the_upper_ends_levels_against_the_lowers_by_eV": {"r2SCAN": 0.12}}, {"relaxed_in": "r2SCAN", "place": "the interior of SiO₂", "sort": "in place of O", "height_over_the_boundary_A": 8.6, "neighbours": "2 Si at 2.32 to 2.33 Å", "replaces_atom": 126, "moved_off_that_site_A": 1.0, "moment_muB": {"r2SCAN": 1.0}, "counts_as_the_interface": false, "energy_eV": {"r2SCAN": 0.99}, "raises_the_upper_ends_levels_against_the_lowers_by_eV": {"r2SCAN": -0.13}}, {"relaxed_in": "r2SCAN", "place": "the interior of SiO₂", "sort": "in place of O", "height_over_the_boundary_A": 8.9, "neighbours": "2 Si at 2.33 Å", "replaces_atom": 110, "moved_off_that_site_A": 1.3, "largest_move_of_another_atom_A": 0.7, "moment_muB": {"r2SCAN": 1.0}, "counts_as_the_interface": false, "energy_eV": {"r2SCAN": 0.87}, "raises_the_upper_ends_levels_against_the_lowers_by_eV": {"r2SCAN": 0.14}}], "change_in_an_electrons_potential_energy": {"about": "In r²SCAN, with the dopant on that lowest site: the median over the other atoms in slices of 4 Å, against the deep atoms of Si.", "height_over_the_boundary_A": [-31, -26, -22, -18, -14, -9, -5, -2, 2, 6, 9, 13], "eV": [0.01, 0.01, 0.0, -0.01, -0.04, -0.12, -0.24, -0.62, -0.78, -0.78, -0.78, -0.78]}, "why_null": ["For r²SCAN's segregation energy from SiO₂, HSE06's segregation energy from SiO₂, r²SCAN's partition energy, HSE06's partition energy and the lower density's energy from SiO₂: such values for the interior of SiO₂ missed measurements by 2.5 eV or more, so the calculated energies in the oxide are given only in sites."], "structures": {"about": "Cartesian positions in Å, both relaxed in r²SCAN. The doped one has the lowest site at the interface, and began from PET-MAD's relaxed structure. Atoms count from 1.", "cell": [[7.6995, 0.0, 0.0], [-3.8497, 6.668, 0.0], [0.0, 0.0, 60.2176]], "boundary_z": 38.9, "held_atoms": [73, 74, 75, 76, 77, 78, 79, 80, 81, 82, 83, 84, 88, 96, 98, 102, 103, 104, 105, 108, 119, 133, 134, 135], "clean": ["Si 3.789 2.244 37.041", "Si -1.295 5.736 52.048", "Si -1.685 6.192 42.658", "Si 0.857 3.783 44.767", "Si 0.052 4.453 36.279", "Si 3.838 4.460 36.265", "Si 5.787 1.191 36.308", "Si 1.938 1.031 36.270", "Si 0.026 4.449 33.906", "Si 3.858 4.452 33.897", "Si 5.790 1.135 33.926", "Si 1.940 1.076 33.901", "Si 3.856 2.221 33.125", "Si 1.939 5.578 33.122", "Si -1.907 5.536 33.100", "Si 0.024 2.221 33.125", "Si 3.861 2.222 30.768", "Si 1.938 5.566 30.765", "Si -1.909 5.547 30.750", "Si 0.017 2.223 30.769", "Si 0.015 0.002 29.978", "Si 1.938 3.340 29.984", "Si -1.912 3.325 29.975", "Si 3.861 0.002 29.975", "Si 0.012 0.001 27.621", "Si 1.936 3.336 27.625", "Si -1.913 3.329 27.619", "Si 3.861 0.001 27.619", "Si 0.010 4.445 26.836", "Si 3.861 4.446 26.837", "Si 5.786 1.109 26.831", "Si 1.935 1.114 26.836", "Si 0.009 4.445 24.479", "Si 3.859 4.445 24.479", "Si 5.784 1.110 24.475", "Si 1.934 1.113 24.479", "Si 3.859 2.223 23.692", "Si 1.934 5.556 23.692", "Si -1.916 5.558 23.694", "Si 0.009 2.223 23.692", "Si 3.858 2.223 21.335", "Si 1.933 5.556 21.335", "Si -1.917 5.557 21.336", "Si 0.008 2.223 21.335", "Si 0.007 0.001 20.550", "Si 1.932 3.334 20.549", "Si -1.918 3.335 20.550", "Si 3.857 0.001 20.550", "Si 0.006 0.000 18.193", "Si 1.931 3.334 18.192", "Si -1.919 3.335 18.193", "Si 3.855 0.001 18.193", "Si 0.005 4.446 17.407", "Si 3.855 4.446 17.407", "Si 5.780 1.112 17.407", "Si 1.930 1.112 17.407", "Si 0.004 4.446 15.050", "Si 3.853 4.446 15.050", "Si 5.778 1.112 15.050", "Si 1.928 1.112 15.050", "Si 3.853 2.223 14.264", "Si 1.928 5.557 14.264", "Si -1.922 5.557 14.264", "Si 0.003 2.223 14.264", "Si 3.851 2.223 11.908", "Si 1.926 5.557 11.908", "Si -1.923 5.557 11.908", "Si 0.001 2.223 11.908", "Si -3.849 6.669 11.122", "Si 1.926 3.335 11.122", "Si -1.924 3.335 11.122", "Si 0.001 6.669 11.122", "Si 0.000 0.000 8.771", "Si 1.925 3.334 8.771", "Si -1.925 3.334 8.771", "Si 3.850 0.000 8.771", "Si 0.000 4.445 7.985", "Si 3.850 4.445 7.985", "Si 5.775 1.111 7.985", "Si 1.925 1.111 7.985", "H 0.000 4.445 6.500", "H 3.850 4.445 6.500", "H 5.775 1.111 6.500", "H 1.925 1.111 6.500", "Si -1.904 5.469 37.110", "Si 3.105 3.646 46.582", "Si 1.947 5.629 37.051", "Si 0.080 0.818 52.317", "Si -2.746 5.653 45.387", "Si -0.093 1.109 43.765", "Si 3.566 2.228 39.372", "Si 1.337 6.177 42.765", "Si 0.084 2.233 37.060", "Si -0.803 4.765 47.230", "Si 5.786 0.023 39.936", "Si 1.693 5.577 51.479", "Si 1.680 5.871 48.412", "Si 5.804 2.817 51.201", "Si 5.242 2.240 48.218", "Si 0.310 2.206 39.399", "Si -1.910 4.358 40.043", "H 4.906 2.483 52.315", "H 0.330 1.313 53.677", "H -1.383 5.410 53.483", "H 1.671 4.153 51.835", "O -0.533 3.471 40.025", "O -1.376 3.331 47.708", "O 0.215 6.229 51.703", "O 5.087 2.383 49.819", "O 5.704 0.724 47.874", "O -1.918 5.229 41.394", "O 1.965 5.642 38.703", "O 1.986 2.980 45.621", "O 3.679 0.086 42.663", "O 2.537 4.843 47.514", "O -1.851 5.404 44.061", "O 4.409 3.483 40.011", "O 1.441 4.862 43.708", "O 2.789 6.329 52.411", "O 1.941 2.199 39.789", "O 1.048 0.706 42.669", "O 3.819 2.529 47.499", "O 0.120 5.420 48.374", "O 1.867 5.801 41.282", "O -1.902 5.364 38.763", "O -1.954 5.821 46.794", "O -0.049 2.699 43.995", "O 4.413 0.911 39.868", "O 6.118 0.715 43.301", "O 4.131 4.284 45.526", "O 0.046 4.585 45.885", "O 2.169 5.783 49.944", "O -0.477 2.026 51.377", "O -1.619 4.412 51.168", "O 1.471 0.231 51.704", "O 7.172 0.895 39.934", "O 0.210 0.306 45.146"], "doped": ["As 3.781 2.264 36.975", "Si -1.295 5.736 52.048", "Si -1.689 6.174 42.644", "Si 0.859 3.779 44.754", "Si 0.091 4.440 36.244", "Si 3.899 4.574 36.222", "Si 5.860 1.141 36.260", "Si 1.879 0.964 36.227", "Si 0.055 4.438 33.874", "Si 3.889 4.456 33.874", "Si 5.819 1.122 33.894", "Si 1.955 1.059 33.877", "Si 3.872 2.217 33.127", "Si 1.965 5.570 33.100", "Si -1.881 5.527 33.079", "Si 0.047 2.212 33.104", "Si 3.880 2.214 30.760", "Si 1.957 5.557 30.743", "Si -1.888 5.540 30.728", "Si 0.035 2.214 30.747", "Si 0.034 -0.007 29.961", "Si 1.958 3.330 29.969", "Si -1.896 3.318 29.962", "Si 3.880 -0.002 29.960", "Si 0.027 -0.005 27.604", "Si 1.952 3.330 27.610", "Si -1.900 3.324 27.604", "Si 3.876 -0.003 27.603", "Si 0.024 4.440 26.825", "Si 3.875 4.440 26.822", "Si 5.800 1.105 26.816", "Si 1.950 1.109 26.821", "Si 0.020 4.442 24.465", "Si 3.870 4.442 24.464", "Si 5.795 1.107 24.460", "Si 1.945 1.109 24.463", "Si 3.869 2.220 23.677", "Si 1.944 5.553 23.677", "Si -1.906 5.554 23.679", "Si 0.019 2.220 23.677", "Si 3.864 2.221 21.318", "Si 1.939 5.554 21.319", "Si -1.910 5.555 21.320", "Si 0.015 2.221 21.319", "Si 0.013 -0.001 20.534", "Si 1.938 3.333 20.532", "Si -1.911 3.333 20.533", "Si 3.863 -0.001 20.533", "Si 0.010 0.000 18.175", "Si 1.935 3.334 18.174", "Si -1.915 3.334 18.175", "Si 3.860 0.000 18.175", "Si 0.009 4.445 17.388", "Si 3.859 4.445 17.388", "Si 5.784 1.111 17.389", "Si 1.934 1.111 17.388", "Si 0.006 4.446 15.030", "Si 3.856 4.446 15.030", "Si 5.781 1.112 15.030", "Si 1.931 1.111 15.030", "Si 3.855 2.223 14.244", "Si 1.930 5.557 14.243", "Si -1.920 5.557 14.243", "Si 0.005 2.223 14.243", "Si 3.853 2.223 11.886", "Si 1.928 5.557 11.886", "Si -1.922 5.557 11.886", "Si 0.003 2.223 11.886", "Si -3.847 6.669 11.099", "Si 1.927 3.335 11.099", "Si -1.923 3.335 11.099", "Si 0.002 6.669 11.099", "Si 0.000 0.000 8.746", "Si 1.925 3.334 8.746", "Si -1.925 3.334 8.746", "Si 3.850 0.000 8.746", "Si 0.000 4.445 7.960", "Si 3.850 4.445 7.960", "Si 5.775 1.111 7.960", "Si 1.925 1.111 7.960", "H 0.000 4.445 6.475", "H 3.850 4.445 6.475", "H 5.775 1.111 6.475", "H 1.925 1.111 6.475", "Si -1.844 5.465 37.110", "Si 3.107 3.646 46.574", "Si 1.973 5.613 37.042", "Si 0.080 0.818 52.317", "Si -2.740 5.651 45.380", "Si -0.094 1.100 43.752", "Si 3.582 2.219 39.349", "Si 1.333 6.178 42.750", "Si 0.095 2.227 37.040", "Si -0.801 4.758 47.223", "Si 5.814 0.011 39.910", "Si 1.693 5.577 51.479", "Si 1.680 5.867 48.409", "Si 5.804 2.817 51.201", "Si 5.241 2.239 48.215", "Si 0.323 2.193 39.366", "Si -1.881 4.350 40.024", "H 4.906 2.483 52.315", "H 0.330 1.313 53.677", "H -1.383 5.410 53.483", "H 1.671 4.153 51.835", "O -0.513 3.451 40.023", "O -1.376 3.326 47.700", "O 0.215 6.229 51.703", "O 5.088 2.385 49.817", "O 5.700 0.722 47.873", "O -1.923 5.190 41.396", "O 1.995 5.613 38.699", "O 1.992 2.981 45.608", "O 3.671 0.081 42.633", "O 2.540 4.843 47.508", "O -1.841 5.401 44.056", "O 4.429 3.481 39.942", "O 1.433 4.863 43.693", "O 2.789 6.329 52.411", "O 1.970 2.189 39.747", "O 1.037 0.683 42.651", "O 3.818 2.530 47.496", "O 0.122 5.412 48.369", "O 1.870 5.811 41.269", "O -1.848 5.378 38.769", "O -1.948 5.819 46.787", "O -0.039 2.691 43.979", "O 4.442 0.910 39.803", "O 6.110 0.715 43.297", "O 4.137 4.282 45.519", "O 0.049 4.576 45.877", "O 2.168 5.780 49.943", "O -0.477 2.026 51.377", "O -1.619 4.412 51.168", "O 1.471 0.231 51.704", "O 7.199 0.880 39.922", "O 0.214 0.301 45.135"]}, "notes_on_the_results": {"warnings": ["In r²SCAN a site in the third atomic layer of Si is only 0.01 eV over the interface's lowest and gives a shift of −0.66 eV, so the shift hangs on which is taken.", "In r²SCAN a site in the third atomic layer of Si is only 0.05 eV over the interface's lowest and gives a shift of −0.57 eV, so the shift hangs on which is taken.", "In r²SCAN a site in the third atomic layer of Si is only 0.09 eV over the interface's lowest and gives a shift of −0.63 eV, so the shift hangs on which is taken.", "The doped cell has a partly filled band. So its step includes the band bending in Si by any carriers that balance the dopant's charge, and isn't a change in the band offset."]}, "run_times": ["r²SCAN relaxation in our DFT code, 31 runs (137 atoms): 70 to 653 s each on 16 vCPUs (AMD EPYC).", "search of the dopant's sites with the learned potential PET-MAD (137 atoms): 463 s on 16 vCPUs (AMD EPYC).", "r²SCAN single point in our DFT code, 24 runs (2 to 137 atoms): 4 to 254 s each on 16 vCPUs (AMD EPYC).", "r²SCAN single point in our DFT code, 7 runs (137 to 411 atoms): 147 to 374 s each on 32 vCPUs (AMD EPYC).", "HSE06 single point in our DFT code, 6 runs (137 atoms): 82 to 186 s each on 16 vCPUs (AMD EPYC).", "HSE06 single point in our DFT code, 4 runs (137 atoms): 170 to 233 s each on 32 vCPUs (AMD EPYC).", "r²SCAN relaxation in our DFT code, 4 runs (411 atoms): 150 to 742 s each on 32 vCPUs (AMD EPYC).", "r²SCAN single point in our DFT code (411 atoms): 521 s on 60 vCPUs (Intel Xeon).", "r²SCAN band edges of a bulk crystal in our DFT code, 2 runs (2 atoms): 4 to 5 s each on 16 vCPUs (AMD EPYC).", "HSE06 band edges of a bulk crystal in our DFT code (2 atoms): 6 s on 16 vCPUs (AMD EPYC)."]}